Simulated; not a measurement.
{"formula": "SrSn2Te4", "space_group": "Cmcm", "property": "orbital make-up of the electronic states", "method": {"name": "r²SCAN+rVV10, with Löwdin's projections of the states", "program": "our DFT code", "known_error": "In our tests on 61 crystals, our DFT code and VASP agreed within 0.05 eV on a centre and 1 point on a share nine times in ten, but another choice of orbitals often changes a share by 10 to 60% of itself, and typically moves a centre by 0.1 eV, or by 0.3 for an early metal's d and 0.7 for a metal's p."}, "notes": ["Our DFT code projects the states on free atoms' orbitals, made orthogonal by Löwdin's method, and our own script averages over energy, so counts and shares are approximate.", "A shell's centre is the mean energy of the middle 80% of its filled states, over all its element's atoms, and its marks are the means around their 10% and 90% points. Its count includes its share of the bonds, so a formally empty shell has one too.", "Energies are from the Fermi level, and states are counted down to −17 eV. A shell may have gaps between its marks, so its centre is a mean and needn't be a level. Weight in a distant band can pull a mark far out, and the centre too.", "Densities of states are of both spins, and are converged to about 5%, except beside narrow peaks and in dips. Those at the Fermi level are averaged over about 0.1 eV, so beside a steep edge they take in its tail.", "The rest of the states lies in shells that aren't named, such as most elements' outer s, or in no orbital, as between the atoms. Most metals' empty p shells aren't projected on, so their neighbours' counts and shares take in part of that weight.", "The empty d shell of Sr is projected on for the shares, and not for the counts.", "The d shell of Sr is wide enough to take in part of the neighbours' states, so its weight at the Fermi level can be too high.", "These states are calculated without spin–orbit coupling, which would split Sn 5p and Te 5p."], "caution": "The crystal's structure or ground state is in some doubt; see the notes after the results.", "structure": {"cell": {"a": 4.537, "b": 14.917, "c": 13.828}, "sites": [["Sr", "4c", 0, 0.0935, 0.25], ["Sn", "8f", 0, 0.3635, 0.0599], ["Te", "4a", 0, 0, 0], ["Te", "4c", 0, 0.441, 0.25], ["Te", "8f", 0, 0.2694, 0.641]], "relaxed_in": "r²SCAN+rVV10", "starting_structure": "a calculated one from the Alexandria database"}, "values": {"filled_shells": {"Sn 5s": {"electrons_per_atom": 1.8, "centre_eV": -6.63, "lower_mark_eV": -10.3, "upper_mark_eV": -1.3}, "Sn 5p": {"electrons_per_atom": 2.0, "centre_eV": null, "lower_mark_eV": null, "upper_mark_eV": -1.7}, "Te 5s": {"electrons_per_atom": 1.8, "centre_eV": -11.24, "lower_mark_eV": -12.3, "upper_mark_eV": -7.9}, "Te 5p": {"electrons_per_atom": 4.5, "centre_eV": -2.57, "lower_mark_eV": -5.4, "upper_mark_eV": -1.0}}, "states_at_the_fermi_level_per_eV_per_atom": 0.053, "mean_states_per_eV_per_atom_in_ranges_from_the_fermi_level": {"−1.5 to 0 eV": 0.51, "−0.3 to 0 eV": 0.055, "0 to 0.3 eV": 0.26, "0 to 1.5 eV": 0.22}, "shares_at_the_fermi_level_percent": {"Te 5p": 59, "Sn 5p": 17, "Sn 5s": 12, "Te 5s": 6, "Sr 4d": 3, "the rest": 3}, "states_at_the_fermi_level_per_eV_per_atom_of_its_element": {"Sr 4d": 0.012, "Sn 5s": 0.022, "Sn 5p": 0.031, "Te 5s": 0.006, "Te 5p": 0.055}}, "ground_state": {"method": "r²SCAN+rVV10", "program": "our DFT code", "energy_above_hull_meV_per_atom": 75, "magnetic_order": "none"}, "notes_on_the_results": {"notes": ["Part of Sn 5p lies far down, among the s bands, which pull its lower mark down to −11.2 eV, and can pull its centre too, which comes out at −4.20 eV, so neither is given as a value.", "Within 1.5 eV of the Fermi level the density of states, per eV and atom and averaged over about 0.1 eV, is highest (1.08) at −1.40 eV. Within 1.5 eV of the Fermi level it is lowest (0.012) at +1.10 eV.", "The remaining notes are on the crystal's structure and ground state.", "The ground state's bands, in r²SCAN+rVV10, touch or overlap only slightly, and that functional can close a real gap."]}, "run_times": {"this_property": ["Our DFT code, r²SCAN+rVV10 single point with density of states, 2 runs (14 atoms, 192 k-points, 1,125-point k-mesh for the density of states): 80 to 91 s each on 16 vCPUs (AMD EPYC).", "Of these, the runs added for the analysis of the shells (methods run: r²SCAN+rVV10) used 24 vCPU-minutes.", "Of these, the runs added for the analysis of the Fermi level (methods run: r²SCAN+rVV10) used 21 vCPU-minutes.", "A calculation may also rest on runs that weren't added for it."]}}